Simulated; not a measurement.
{"formula": "LaH2I", "space_group": "P-3m1", "property": "spin–orbit splittings at the band edges", "method": {"name": "r²SCAN with spin–orbit coupling", "program": "dft", "known_error": "In our tests on 11 semiconductors with no atom heavier than tellurium, r²SCAN's split-off energies were typically 5% under the measured ones (in Carrier and Wei, arXiv:cond-mat/0403409), while its gaps are usually too narrow, and its spin splittings have had only one test against measurement (Sakano et al., arXiv:1205.3005)."}, "notes": ["The bands, and so the gap, were made self-consistent with spin–orbit coupling, with no atom moved.", "The crystal has an inversion, which with time reversal keeps every level twofold, so no band's spins are split.", "Coordinates of k are in the reciprocal axes of the conventional cell.", "The remaining notes are on the crystal's structure and ground state.", "The gap in r²SCAN+rVV10 is typically 20 to 30% too narrow, by our tests."], "values": {"r²SCAN_gap_without_the_coupling_eV": 2.5, "r²SCAN_gap_with_the_coupling_eV": 2.49, "valence_top_at": "near k = (0.06, 0, 0.5)", "conduction_bottom_at": "K", "valence_spin_splitting_meV": 0, "valence_spin_splitting_coefficient_α_eV_Å": 0, "conduction_spin_splitting_meV": 0, "conduction_spin_splitting_coefficient_α_eV_Å": 0}, "structure": {"cell": {"a": 4.103, "c": 11.394}, "sites": [["La", "2d", "1/3", "2/3", 0.1507], ["H", "2c", 0, 0, 0.1339], ["H", "2d", "1/3", "2/3", 0.9375], ["I", "2d", "1/3", "2/3", 0.6529]], "relaxed_in": "r²SCAN+rVV10", "starting_structure": "a guess, made by putting other elements into another crystal's structure, and relaxing or resizing it with learned potentials"}, "ground_state": {"method": "r²SCAN+rVV10", "program": "dft", "energy_above_hull_meV_per_atom": 0, "magnetic_order": "none"}, "notes_on_the_results": {"notes": ["Without the coupling, neither edge is a threefold level that lies clear of the other bands, so no split-off energy is given.", "The remaining notes are on the crystal's structure and ground state.", "An estimate puts this formula's other structure higher. It rests on a stored DFT result in the DFT code's r²SCAN+D4, shifted by a fit to the scale of the DFT code's r²SCAN+rVV10. Only the shift depends on a structure that a learned potential relaxed."]}, "run_times": {"this_property": ["r²SCAN single point, 2 runs (8 atoms): 7 s (72 k-points) and 9 s (243 k-points) on 4 vCPUs (Intel Xeon).", "r²SCAN single point with band energies, 4 runs (8 atoms, 72 k-points): from 5 s (bands at 18 k-points) to 9 s (bands at 58 k-points) on 4 vCPUs (Intel Xeon), summing to 28 s.", "r²SCAN+SOC single point with band energies (8 atoms, 72 k-points, with a search for the band edges over many further k-points): 9 s on 16 vCPUs (Intel Xeon).", "Together these used 5.3 vCPU-minutes."]}}